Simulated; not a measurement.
{"property": "core-level binding energies and their shifts (XPS)", "surface": "Mo(110), with half a layer of O in threefold hollows (2×1)", "species": "acetone (acetone), adsorbed whole. Its O is bonded to 2 Mo of the surface.", "structure_from": "r²SCAN+rVV10 in our DFT code relaxed it, after a search with a learned potential. It's the lowest structure found in which the adsorbate stays whole, and its reactions, which may lead lower, weren't searched for. In that functional it lies at -1.33 eV from the clean slab and the free adsorbate.", "series": ["Core levels after adsorption of aldehydes and ketones on Mo(110), with half a layer of O in threefold hollows (2×1), changing the groups on the carbonyl", "Core levels after adsorption of acetone on metals with adsorbed O, changing the metal, with its usual cover of O", "Core levels after adsorption of acetone on the metals, nitrides and oxides that meet in selective deposition, changing the surface"], "slab": "The slab was cut from the bulk crystal, with 4 atomic layers. The lowest 2 are held at the bulk's places. Here its cell has 64 Mo, 9 O, 3 C and 6 H in all, on 1.12 nm², which makes 0.89 of the added species per nm². The pattern of O is borrowed from W(110).", "definition": "A binding energy is the energy that takes one electron out of that atom's core shell, with the other electrons relaxed and the nuclei held, as in the main line of an X-ray photoelectron spectrum (XPS). It counts from the Fermi level. For a shift from a gas, the clean face's work function is added. A shift is this line less the other, so that a positive one is a higher binding energy. Its initial-state part is the change in the depth of the shell's Kohn–Sham level without a hole, and its final-state part is the rest, which is negative where the hole is better screened. Satellites, multiplets and vibrations are left out.", "method": "Plane-wave PAW DFT in VASP 6.6.1, in r²SCAN, RPBE and PBEsol, all on that one structure, with a cutoff of 450 eV, real-space projectors, Gaussian smearing of 0.15 eV, a Γ-centred 3×3 mesh, and the Coulomb kernel cut off across the vacuum. The PAW files are Mo_sv, O, C and H. Each energy is the difference of two self-consistent total energies, with and without the hole (ΔSCF). The hole is spherical and has no spin, and the rest of the core is frozen. The runs have no spin. The electron goes to the Fermi level. Our own classical correction, for a charge and its mirror image with the calculated dipole, takes out the repulsion of the hole's periodic images. Charges are Bader's, from critic2, and count the hole's own. They're only a rough guide to a shift, since a hole makes its atom's basin swell, and the border between two atoms of one element moves easily. So a species' gain of Bader electrons overstates what the hole draws from the slab, most of all where its atom is bonded to the surface. A bond here is a distance within about 0.4 Å of the sum of two covalent radii.", "scale": "The calculation gives only differences, so each functional is made to match one measured line of each element, which no shift depends on: O 1s at 539.9 eV in H2O gas (as given by Ozaki et al., 2016); C 1s at 290.84 eV in CH4 gas (as given by Wang and Chong, 2025); Mo 3d5/2 at 227.9 eV from the Fermi level in molybdenum (as given by the X-Ray Data Booklet).", "known_errors": "Our lab check was on faces of metals, clean and with atoms or small molecules. r²SCAN missed 19 measured shifts of the substrate's own top atoms by 0.07 eV on average, or 20% of their mean size (RPBE by 0.06 eV and PBEsol by 0.06 eV), and by 0.1 at most, and had the right sign in 15 of the 15 of 0.2 eV or more. It missed 34 binding energies by 0.20 eV on average, or 0.05% (RPBE by 0.26 eV and PBEsol by 0.27 eV), and by 0.7 at most. In a change of those from one species or surface to another it missed by 0.29 eV, or 23% of the changes' mean size. That met our own marks. On the molecules by which we chose the PAW files, r²SCAN's shifts differed on average from those of all-electron PySCF, whose whole core relaxes, by 0.03 eV for O (2%; 8 molecules; 0.05 eV in the final-state part alone), 0.05 eV for C (1%; 10 molecules; 0.03 eV in the final-state part alone) and 0.17 eV for Mo (3%; 4 molecules; 0.04 eV in the final-state part alone). In tests on Al, Cu or Ru, a line moved by 0.02 eV on average and 0.07 at most with the holes twice as far apart, at the same coverage (6 holes, in PBEsol); by 0.01 eV on average and 0.02 at most with a finer k-mesh (6 holes, in PBEsol); by 0.04 eV on average and 0.14 at most with a cutoff of 600 eV and exact projectors (6 holes, in r²SCAN). At the top of a tall species the holes' distance moved one by 0.11 eV. No thicker slab of a metal was tested. No shift of a surface species from a free molecule was checked against measurements, and such a one also has the error of the face's vacuum level. The lines are for this coverage, and include the field of the species in the other cells. In three PBEsol tests outside metals, a quarter of the coverage moved a line by 0.14 to 0.37 eV, or 14 to 27% of the species' change to the vacuum level. A line also depends on its structure: bonds 0.02 Å shorter moved one molecule's Hf 4f by 0.22 eV.", "substrate": {"about": "Its own lines are of a hole in a supercell of 64 atoms of the bulk crystal, at the slab's calculated lattice. The scales' crystals have lattices of their own, so even a pure metal's line can differ a little from the one that sets its scale.", "binding_energy_eV": {"Mo 3d5/2": {"r²SCAN": 227.9, "RPBE": 227.9, "PBEsol": 227.9}}, "clean_face's_work_function_eV": {"r²SCAN": 5.09, "RPBE": 4.9, "PBEsol": 5.16}, "work_function_with_the_species_in_r²SCAN_eV": 3.69}, "lines": [{"line": "O 1s", "atom": "O1", "which_is": "O in acetone, bonded to C, and to 2 Mo of the surface", "atoms_like_it_with_itself": 1, "bond_lengths_ang": {"C": [1.25], "surface Mo": [2.19, 2.26]}, "height_over_the_clean_face's_outermost_heavy_atom_ang": 0.7, "binding_energy_eV": {"r²SCAN": 532.66, "RPBE": 532.53, "PBEsol": 532.73}, "shifts": [{"from": "free acetone's O bonded to C", "eV": {"r²SCAN": -0.02, "RPBE": -0.32, "PBEsol": 0.01}, "initial-state_part_in_r²SCAN_eV": 3.65, "final-state_part_in_r²SCAN_eV": -3.67}], "in_r²SCAN": {"bader_charge_without_and_with_the_hole_e": [-1.24, -0.8], "species'_gain_of_bader_electrons_with_the_hole": 0.81, "correction_for_the_hole's_images_already_included_eV": 0.0}}, {"line": "C 1s", "atom": "C2", "which_is": "C in acetone, bonded to O and 2 C", "atoms_like_it_with_itself": 1, "bond_lengths_ang": {"O": [1.25], "C": [1.48, 1.48]}, "height_over_the_clean_face's_outermost_heavy_atom_ang": 1.9, "binding_energy_eV": {"r²SCAN": 285.59, "RPBE": 285.43, "PBEsol": 285.66}, "shifts": [{"from": "free acetone's C bonded to O and 2 C", "eV": {"r²SCAN": -3.02, "RPBE": -3.16, "PBEsol": -2.89}, "initial-state_part_in_r²SCAN_eV": 2.45, "final-state_part_in_r²SCAN_eV": -5.47}], "in_r²SCAN": {"bader_charge_without_and_with_the_hole_e": [0.82, -0.33], "species'_gain_of_bader_electrons_with_the_hole": 1.18, "correction_for_the_hole's_images_already_included_eV": -0.01}}, {"line": "C 1s", "atom": "C3", "which_is": "C in acetone, bonded to 3 H and C", "atoms_like_it_with_itself": 2, "bond_lengths_ang": {"H": [1.09, 1.09, 1.1], "C": [1.48]}, "height_over_the_clean_face's_outermost_heavy_atom_ang": 2.6, "binding_energy_eV": {"r²SCAN": 285.37, "RPBE": 285.33, "PBEsol": 285.29}, "shifts": [{"from": "free acetone's C bonded to 3 H and C", "eV": {"r²SCAN": -0.66, "RPBE": -0.83, "PBEsol": -0.69}, "initial-state_part_in_r²SCAN_eV": 1.68, "final-state_part_in_r²SCAN_eV": -2.34}], "in_r²SCAN": {"bader_charge_without_and_with_the_hole_e": [-0.03, -1.14], "species'_gain_of_bader_electrons_with_the_hole": 0.66, "correction_for_the_hole's_images_already_included_eV": -0.07}}, {"line": "Mo 3d5/2", "atom": "Mo4", "which_is": "surface Mo bonded to 2 O and 10 Mo, and to O of the species", "atoms_like_it_with_itself": 1, "bond_lengths_ang": {"O": [2.05, 2.09], "Mo": "2.62 to 3.18", "species O": [2.26]}, "height_over_the_clean_face's_outermost_heavy_atom_ang": -1.1, "binding_energy_eV": {"r²SCAN": 228.4, "RPBE": 228.35, "PBEsol": 228.35}, "shifts": [{"from": "the substrate's own line", "eV": {"r²SCAN": 0.5, "RPBE": 0.45, "PBEsol": 0.46}, "initial-state_part_in_r²SCAN_eV": 0.58, "final-state_part_in_r²SCAN_eV": -0.08}], "in_r²SCAN": {"bader_charge_without_and_with_the_hole_e": [0.75, 0.29], "correction_for_the_hole's_images_already_included_eV": 0.0}}, {"line": "Mo 3d5/2", "atom": "Mo5", "which_is": "surface Mo bonded to O and 10 Mo, and to O of the species", "atoms_like_it_with_itself": 1, "bond_lengths_ang": {"O": [2.06], "Mo": "2.62 to 3.18", "species O": [2.19]}, "height_over_the_clean_face's_outermost_heavy_atom_ang": -1.1, "binding_energy_eV": {"r²SCAN": 228.22, "RPBE": 228.17, "PBEsol": 228.18}, "shifts": [{"from": "the substrate's own line", "eV": {"r²SCAN": 0.32, "RPBE": 0.28, "PBEsol": 0.28}, "initial-state_part_in_r²SCAN_eV": 0.46, "final-state_part_in_r²SCAN_eV": -0.14}], "in_r²SCAN": {"bader_charge_without_and_with_the_hole_e": [0.55, 0.12], "correction_for_the_hole's_images_already_included_eV": 0.0}}], "agreement_of_the_functionals": {"shifts_whose_sign_they_agree_on": 4, "shifts_whose_sign_they_disagree_on": 0, "other_shifts_within_0.1_eV_of_zero_in_one_or_more": 1, "their_mean_span": "0.17 eV, or 19% of the shifts' mean size"}, "clean_face's_top_atoms'_binding_energies_in_r²SCAN_eV": ["O bonded to 3 Mo, 0.0 Å deep: 530.12", "Mo bonded to 2 O and 10 Mo, 1.1 Å deep: 228.29", "Mo bonded to O and 10 Mo, 1.2 Å deep: 228.05", "Mo bonded to 14 Mo, 3.4 Å deep: 228.01"], "structure": {"about": "In Å, with z along the outward normal. The atoms with lines are numbered, and the rest of the species and the slab's nearest atoms follow.", "cell_ang": [[10.891, 0.0, 0.0], [-3.63, 10.268, 0.0], [0.0, 0.0, 22.0]], "atoms": ["O1 0.00 0.00 0.00", "C2 0.04 -0.18 1.24", "C3 1.35 -0.38 1.89", "Mo4 -1.39 -0.15 -1.78", "Mo5 1.22 -0.12 -1.81", "C -1.22 -0.20 2.02", "H -1.37 -1.21 2.39", "H -1.12 0.45 2.90", "H -2.07 0.10 1.41", "H 1.91 0.56 1.86", "H 1.95 -1.10 1.32", "H 1.24 -0.70 2.93", "O -2.84 0.78 -0.67", "O 2.68 0.78 -0.65", "O -1.93 -1.84 -0.68", "O 3.54 -1.80 -0.67", "Mo 2.11 -2.62 -1.88", "Mo -2.31 2.40 -1.82", "Mo 0.38 -1.41 -4.07", "Mo 2.22 1.15 -4.02", "Mo -0.52 1.14 -4.06", "Mo -0.51 -2.76 -1.83", "Mo -2.34 -1.43 -4.04", "Mo 0.29 2.55 -1.91", "Mo 4.05 -0.17 -1.81", "Mo -4.24 -0.05 -1.88", "Mo -3.34 -2.62 -1.89", "Mo 3.14 2.38 -1.82", "Mo -3.23 1.14 -4.03", "Mo 3.11 -1.41 -4.02"]}, "run_times": ["the ground state of a slab in VASP, in PBEsol and then RPBE and then r²SCAN (82 atoms): 2,299 s on 16 vCPUs (Intel Xeon).", "a core hole of a slab in VASP, in PBEsol and then RPBE and then r²SCAN, 5 runs (82 atoms): 1,939 to 5,397 s each on 16 vCPUs (AMD EPYC)."]}